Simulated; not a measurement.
{"formula": "Nb3N2", "space_group": "R-3c", "property": "Bader charges", "method": {"name": "r²SCAN, with Bader's analysis of the density", "program": "our DFT code", "known_error": "In our tests on over 100 crystals, our DFT code's and VASP's mean charges of an element differed by 0.01 e in the median, and by about 0.3 e at most, in perchlorates, where our DFT code's match a calculation with all the electrons."}, "notes": ["A Bader charge is not an oxidation state: in a salt it's usually smaller, and in an alloy it also counts how the atoms share the space.", "Our own script averages the atoms' charges, and gives any maximum of the density on a bond between two like atoms of a non-metal or metalloid to those atoms.", "Electrons between the atoms, as in an electride, count as an atom's unless the density has a maximum there."], "values": {"mean_charges_e": {"Nb": 1.16, "N": -1.74}, "mean_basin_volumes_Å3": {"Nb": 14.2, "N": 9.8}}, "structure": {"cell": {"a": 5.259, "c": 15.57}, "sites": [["Nb", "18e", 0.3263, 0, 0.25], ["N", "12c", 0, 0, 0.1605]], "relaxed_in": "r²SCAN", "starting_structure": "a calculated one from the Alexandria database"}, "ground_state": {"method": "r²SCAN", "program": "our DFT code", "energy_above_hull_meV_per_atom": 34, "magnetic_order": "none"}, "run_times": {"this_property": ["Our DFT code, r²SCAN single point with Bader charges (10 atoms, 800 k-points): 20 s on 4 vCPUs (AMD EPYC)."]}}